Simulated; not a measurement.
{"formula": "MgP6N12H4", "space_group": "Cmce", "property": "band gap", "method": {"name": "HSE06, without phonons or spin–orbit coupling, but for the values that name the coupling", "program": "dft"}, "notes": ["HSE06's band edges were sought on its k-mesh, at points where the ground state's bands lie at or near their edges, and where its own levels pointed to a narrower gap. So a place that symmetry doesn't fix is usually taken from those bands, and is only rough.", "Coordinates of k are in the reciprocal axes of the conventional cell."], "values": {"band_gap_eV": 5.64, "gap_type": "indirect", "valence_top_at": "near k = (0, 0.63, 0)", "conduction_bottom_at": "Γ", "least_direct_gap_eV": 5.68, "least_direct_gap_at": "Γ", "band_gap_with_spin_orbit_eV": 5.64}, "structure": {"cell": {"a": 8.441, "b": 4.838, "c": 21.483}, "sites": [["Mg", "4a", 0, 0, 0], ["P", "8f", 0, 0.0965, 0.2889], ["P", "16g", 0.1646, 0.0041, 0.413], ["N", "8f", 0, 0.0772, 0.774], ["N", "8f", 0, 0.13, 0.4377], ["N", "16g", 0.1525, 0.0212, 0.3343], ["N", "16g", 0.1844, 0.1844, 0.0658], ["H", "16g", 0.2398, 0.0154, 0.1872]], "relaxed_in": "r²SCAN", "starting_structure": "a calculated one from the Materials Project"}, "ground_state": {"method": "r²SCAN", "program": "dft", "energy_above_hull_meV_per_atom": 0, "band_gap_eV": 4.73, "magnetic_order": "none"}, "notes_on_the_results": {"notes": ["Spin–orbit coupling doesn't change the gap in r²SCAN on this structure, and so is taken not to change HSE06's."], "on_the_method": {"known_error": "In our tests on crystals other than halides to which it gave 4 to 6 eV, HSE06 missed 14 measured band gaps by 0.4 eV on average, nearly always too narrow, and 28 edges of absorption by as much, either way."}}, "run_times": {"this_property": ["HSE06 single point with band energies (46 atoms, 16 k-points, bands at 4 k-points): 36 s on 16 vCPUs (AMD EPYC).", "r²SCAN+SOC single point with band energies (46 atoms, 24 k-points, with a search for the band edges over many further k-points): 34 s on 16 vCPUs (AMD EPYC).", "Together these used 19 vCPU-minutes.", "Of these, the runs added for a study of the band edges with spin–orbit coupling (methods run: r²SCAN+SOC) used 9.1 vCPU-minutes.", "A calculation may also rest on runs that weren't added for it."]}}